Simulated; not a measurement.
{"formula": "Na3Nd(BO3)2", "space_group": "P2_1/c", "property": "band gap", "method": {"name": "HSE06, without phonons or spin–orbit coupling", "program": "our DFT code"}, "notes": ["Real 4f levels can lie within the gap, and absorb light below it.", "The remaining notes are on the crystal's structure and ground state.", "Nd is calculated as trivalent, with its 4f electrons held in the core, so their moment and levels are left out. Its PAW file is pslibrary's, regenerated with an added f projector that was set by agreement with VASP."], "values": {"band_gap_eV": 5.64, "gap_type": "direct", "valence_top_at": "Γ", "conduction_bottom_at": "Γ", "least_direct_gap_eV": 5.64}, "structure": {"cell": {"a": 6.624, "b": 8.756, "c": 12.047, "beta": 122.68}, "sites": [["Na", "4e", 0.0799, 0.1843, 0.1051], ["Na", "4e", 0.0811, 0.06, 0.3894], ["Na", "4e", 0.3236, 0.7323, 0.8427], ["Nd", "4e", 0.4868, 0.6157, 0.6442], ["B", "4e", 0.0826, 0.1012, 0.8618], ["B", "4e", 0.3651, 0.5672, 0.1237], ["O", "4e", 0.1129, 0.6028, 0.6286], ["O", "4e", 0.1229, 0.2169, 0.7982], ["O", "4e", 0.2468, 0.5197, 0.4118], ["O", "4e", 0.2895, 0.081, 0.6158], ["O", "4e", 0.3123, 0.6513, 0.015], ["O", "4e", 0.4913, 0.6358, 0.2477]], "relaxed_in": "r²SCAN", "starting_structure": "a measured one from the Crystallography Open Database"}, "ground_state": {"method": "r²SCAN", "program": "our DFT code", "energy_above_hull_meV_per_atom": 0, "band_gap_eV": 4.55, "magnetic_order_without_4f_moments": "none"}, "notes_on_the_results": {"on_the_method": {"known_error": "In our tests on crystals other than halides to which it gave 4 to 6 eV, HSE06 missed 14 measured band gaps by 0.4 eV on average, nearly always too narrow, and 28 edges of absorption by as much, either way."}}, "run_times": {"this_property": ["Our DFT code, HSE06 single point with band energies (48 atoms, 12 k-points, bands at 6 k-points): 7.4 min on 16 vCPUs (AMD EPYC)."]}}